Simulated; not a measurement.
{"material": "HfS₂ on WSTe", "family": "stacked monolayers of transition-metal dichalcogenides", "design": {"first": "WSTe", "second": "HfS2"}, "what": "The band offsets of one monolayer on another. The barrier for an electron is the second sheet's conduction edge less the first's, and for a hole the first's valence edge less the second's. Where a sheet's two faces are of different elements, the one named last faces the other sheet. A polar sheet's free structure may be given either way up. No sheet's stability was tested. Structures are Cartesian, in Å.", "method": "Each free sheet is relaxed in r²SCAN+rVV10 within its structure type, after a rough relaxation in PBEsol. Its band edges against the vacuum are HSE06's, with r²SCAN's shift by spin–orbit coupling. A slightly strained common cell, relaxed in r²SCAN+rVV10, adds the dipole that joining makes. It stands for a twisted or incommensurate stack, on which the spacing and binding depend. The sheets' mixing of states and screening of each other are left out, as are excitons, and an alloy is one ordered cell. All is in VASP, without spin polarisation.", "check_against_measurements": {"summary": "Five measured barriers for electrons, all between dichalcogenides of Mo, W or Pt, were missed by 0.07 eV on average, and the difference between two that share a sheet by 0.13 eV, against 0.29 for predicting no change. Three are differences of excitons' energies that neglect their binding, so are probably too small (Baranowski 2017, Catanzaro 2023, Zhao 2024), one is converted from a valence offset (Li 2021, with Goryca 2019's gaps), and the only one from tunnelling spectra was missed by 0.26 eV (Zhang 2025). No polar sheet, no sheet of Zr, Hf or Pd, and no gap or binding energy was checked.", "properties": {"barrier for electrons": {"bar": "missed, with only five measured junctions and four independent changes, where it asks for six of each (their error in a change was 0.13 eV, against 0.29 for predicting none)", "least_change_taken_as_resolved": "0.3 eV"}}, "failed": {"barrier for holes": "an error in a change of 1.12 eV, against a bar of 0.35 and 1.07 for predicting no change, mostly through three doubtful measurements among nine"}}, "caution": "Some of these results are doubtful; see the notes after them.", "first": {"name": "WSTe", "formula": "WTeS", "structure_type": "trigonal prisms, like MoS₂", "edges_against_the_facing_vacuum_eV": {"r2SCAN": {"valence": -4.419, "conduction": -3.064}, "HSE06": {"valence": -4.64, "conduction": -2.903}, "HSE06_with_spin_orbit_shift": {"valence": -4.597, "conduction": -2.948}}, "edges_in_this_cell's_zone": ["0.06 Å⁻¹ from Γ", "K"], "gap_eV": 1.649, "least_direct_gap_eV": 1.746, "vacuum_rise_from_far_to_facing_side_eV": -1.481, "before_relaxing": {"symbols": ["S", "W", "Te"], "cell": [[3.1702, 0.0, 0.0], [-1.5851, 2.745474, 0.0], [0.0, 0.0, 17.635568]], "positions": [[0.0, 1.830316, 7.0], [0.0, 0.0, 8.583144], [0.0, 1.830316, 10.635568]]}, "relaxed": {"symbols": ["S", "W", "Te"], "cell": [[3.349885, 0.0, 0.0], [-1.674943, 2.901086, 0.0], [0.0, 0.0, 17.371237]], "positions": [[-0.0, 1.934057, 7.0], [-0.0, 0.0, 8.476005], [-0.0, 1.934057, 10.371237]]}}, "second": {"name": "HfS2", "formula": "HfS2", "structure_type": "octahedra, like CdI₂", "edges_against_the_facing_vacuum_eV": {"r2SCAN": {"valence": -6.692, "conduction": -5.065}, "HSE06": {"valence": -6.999, "conduction": -4.911}, "HSE06_with_spin_orbit_shift": {"valence": -6.925, "conduction": -4.918}}, "edges_in_this_cell's_zone": ["Γ", "M"], "gap_eV": 2.007, "least_direct_gap_eV": 2.883, "vacuum_rise_from_far_to_facing_side_eV": 0.0, "before_relaxing": {"symbols": ["S", "Hf", "S"], "cell": [[3.6465, 0.0, 0.0], [-1.82325, 3.157962, 0.0], [0.0, 0.0, 16.877623]], "positions": [[-0.0, 2.105308, 7.0], [0.0, 0.0, 8.438812], [1.82325, 1.052654, 9.877623]]}, "relaxed": {"symbols": ["S", "Hf", "S"], "cell": [[3.628752, 0.0, 0.0], [-1.814376, 3.142591, 0.0], [0.0, 0.0, 16.875097]], "positions": [[-0.0, 2.095061, 7.0], [-0.0, 0.0, 8.437548], [1.814376, 1.04753, 9.875097]]}}, "alignment": "type III by the free sheets, with the conduction edge of HfS₂ 0.32 eV below the valence edge of WSTe. The dipole would part those edges by 0.32 eV, but it includes electrons that cross between the sheets, which can't open a gap", "barriers_from_first_into_second_eV": {"electron": -1.332, "hole": 1.69}, "stack": {"principal_strains": [[-0.0117, -0.0117], [0.0121, 0.0121]], "spacing_A": 3.625, "rigid_binding_meV_per_A2": 16.78, "rise_of_second_sheet_by_the_dipole_eV": 0.638, "before_relaxing": {"symbols": ["S", "W", "Te", "S", "W", "Te", "S", "W", "Te", "S", "W", "Te", "S", "W", "Te", "S", "W", "Te", "S", "W", "Te", "S", "W", "Te", "S", "W", "Te", "S", "W", "Te", "S", "W", "Te", "S", "W", "Te", "S", "W", "Te", "S", "W", "Te", "S", "W", "Te", "S", "W", "Te", "S", "Hf", "S", "S", "Hf", "S", "S", "Hf", "S", "S", "Hf", "S", "S", "Hf", "S", "S", "Hf", "S", "S", "Hf", "S", "S", "Hf", "S", "S", "Hf", "S", "S", "Hf", "S", "S", "Hf", "S", "S", "Hf", "S", "S", "Hf", "S"], "cell": [[13.242537, 0.0, 0.0], [-6.62127, 11.468375, 0.0], [0.0, 0.0, 23.738334]], "positions": [[0.0, 1.911395, 7.0], [0.0, 0.0, 8.476005], [0.0, 1.911395, 10.371237], [-1.655318, 4.778489, 7.0], [-1.655318, 2.867094, 8.476005], [-1.655318, 4.778489, 10.371237], [-3.310635, 7.645583, 7.0], [-3.310635, 5.734187, 8.476005], [-3.310635, 7.645583, 10.371237], [-4.965953, 10.512676, 7.0], [-4.965953, 8.601281, 8.476005], [-4.965953, 10.512676, 10.371237], [3.310634, 1.911395, 7.0], [3.310634, 0.0, 8.476005], [3.310634, 1.911395, 10.371237], [1.655317, 4.778489, 7.0], [1.655317, 2.867094, 8.476005], [1.655317, 4.778489, 10.371237], [-1e-06, 7.645583, 7.0], [-1e-06, 5.734187, 8.476005], [-1e-06, 7.645583, 10.371237], [-1.655318, 10.512676, 7.0], [-1.655318, 8.601281, 8.476005], [-1.655318, 10.512676, 10.371237], [6.621269, 1.911395, 7.0], [6.621269, 0.0, 8.476005], [6.621269, 1.911395, 10.371237], [4.965951, 4.778489, 7.0], [4.965951, 2.867094, 8.476005], [4.965951, 4.778489, 10.371237], [3.310633, 7.645583, 7.0], [3.310633, 5.734187, 8.476005], [3.310633, 7.645583, 10.371237], [1.655316, 10.512676, 7.0], [1.655316, 8.601281, 8.476005], [1.655316, 10.512676, 10.371237], [9.931903, 1.911395, 7.0], [9.931903, 0.0, 8.476005], [9.931903, 1.911395, 10.371237], [8.276585, 4.778489, 7.0], [8.276585, 2.867094, 8.476005], [8.276585, 4.778489, 10.371237], [6.621268, 7.645583, 7.0], [6.621268, 5.734187, 8.476005], [6.621268, 7.645583, 10.371237], [4.96595, 10.512676, 7.0], [4.96595, 8.601281, 8.476005], [4.96595, 10.512676, 10.371237], [9.47791, 1.346243, 16.738334], [11.005895, 2.816548, 15.300786], [8.968582, 3.40467, 13.863237], [6.931268, 3.992791, 16.738334], [8.459253, 5.463096, 15.300786], [6.42194, 6.051218, 13.863237], [5.912612, 0.464061, 16.738334], [7.440597, 1.934365, 15.300786], [5.403283, 2.522487, 13.863237], [4.384626, 6.639339, 16.738334], [5.912611, 8.109644, 15.300786], [3.875297, 8.697766, 13.863237], [3.365969, 3.110609, 16.738334], [4.893955, 4.580913, 15.300786], [2.856641, 5.169035, 13.863237], [-4.273957, 11.050253, 16.738334], [3.875298, 1.052183, 15.300786], [1.837985, 1.640305, 13.863237], [1.837983, 9.285887, 16.738334], [3.365969, 10.756192, 15.300786], [1.328655, 11.344314, 13.863237], [0.819327, 5.757157, 16.738334], [2.347312, 7.227461, 15.300786], [0.309999, 7.815583, 13.863237], [-0.199329, 2.228426, 16.738334], [1.328656, 3.698731, 15.300786], [-0.708657, 4.286853, 13.863237], [5.403282, 10.16807, 16.738334], [0.31, 0.17, 15.300786], [11.515224, 0.758122, 13.863237], [-1.727315, 8.403705, 16.738334], [-0.19933, 9.874009, 15.300786], [-2.236643, 10.462131, 13.863237], [10.496566, 4.874974, 16.738334], [-1.217986, 6.345279, 15.300786], [-3.255299, 6.933401, 13.863237], [7.949924, 7.521522, 16.738334], [-3.764628, 8.991827, 15.300786], [7.440596, 9.579949, 13.863237]]}, "relaxed": {"symbols": ["S", "W", "Te", "S", "W", "Te", "S", "W", "Te", "S", "W", "Te", "S", "W", "Te", "S", "W", "Te", "S", "W", "Te", "S", "W", "Te", "S", "W", "Te", "S", "W", "Te", "S", "W", "Te", "S", "W", "Te", "S", "W", "Te", "S", "W", "Te", "S", "W", "Te", "S", "W", "Te", "S", "Hf", "S", "S", "Hf", "S", "S", "Hf", "S", "S", "Hf", "S", "S", "Hf", "S", "S", "Hf", "S", "S", "Hf", "S", "S", "Hf", "S", "S", "Hf", "S", "S", "Hf", "S", "S", "Hf", "S", "S", "Hf", "S", "S", "Hf", "S"], "cell": [[13.242537, 0.0, 0.0], [-6.62127, 11.468375, 0.0], [0.0, 0.0, 23.872061]], "positions": [[-9.4e-05, 1.911157, 7.002098], [0.000125, 0.000268, 8.489947], [-0.000548, 1.91208, 10.4079], [-1.656068, 4.777911, 7.001059], [11.586692, 2.866953, 8.490327], [-1.659187, 4.781133, 10.402954], [-3.311533, 7.645509, 7.000228], [9.930423, 5.735047, 8.486681], [-3.310583, 7.649594, 10.3992], [-4.966289, 10.513233, 7.001392], [8.275801, 8.602383, 8.488363], [-4.96299, 10.515049, 10.404675], [3.310957, 1.911961, 7.002214], [3.311386, 0.000923, 8.488024], [3.313539, 1.911564, 10.406419], [1.655575, 4.777878, 7.001393], [1.655352, 2.866617, 8.490346], [1.65232, 4.777763, 10.404916], [0.000167, 7.645078, 7.000057], [-0.000877, 5.733186, 8.486867], [-0.002418, 7.644524, 10.39592], [-1.655054, 10.513483, 7.0], [-1.655459, 8.601751, 8.483917], [-1.651157, 10.512665, 10.397876], [6.621686, 1.911744, 7.001606], [6.623012, 0.000236, 8.485663], [6.624229, 1.909767, 10.405833], [4.965947, 4.778334, 7.002208], [4.96689, 2.867164, 8.490364], [4.965536, 4.777842, 10.408739], [3.311287, 7.644816, 7.001331], [3.310358, 5.732381, 8.488521], [3.308277, 7.641682, 10.404214], [1.655996, 10.512779, 7.000679], [1.65567, 8.599922, 8.48623], [1.656157, 10.508351, 10.401115], [9.931966, 1.911083, 7.002417], [9.932625, -0.000393, 8.489813], [9.931456, 1.910648, 10.407348], [8.276145, 4.778541, 7.001854], [8.277075, 2.867483, 8.490346], [8.275872, 4.781187, 10.407006], [6.62091, 7.645536, 7.002278], [6.620738, 5.734572, 8.490668], [6.621185, 7.646913, 10.407095], [4.966454, 10.512578, 7.002027], [4.965786, 8.600741, 8.49017], [4.966442, 10.510886, 10.407437], [9.478987, 1.348123, 16.871892], [11.005815, 2.816173, 15.455348], [8.967922, 3.402983, 14.025437], [6.931162, 3.993392, 16.872061], [8.458908, 5.463334, 15.456195], [6.423534, 6.050185, 14.025263], [5.911005, 0.464118, 16.871839], [7.441257, 1.934751, 15.456165], [5.400807, 2.524599, 14.026182], [4.384543, 6.64032, 16.87197], [5.912479, 8.109855, 15.455752], [3.876608, 8.699881, 14.028751], [3.366872, 3.110325, 16.871859], [4.894152, 4.580831, 15.455748], [2.8596, 5.169881, 14.027052], [-4.275124, 11.051334, 16.871742], [3.875383, 1.052791, 15.455931], [1.835569, 1.639811, 14.026458], [1.839422, 9.285695, 16.871764], [3.366656, 10.756038, 15.455854], [1.326294, 11.347892, 14.031376], [0.818412, 5.756615, 16.871828], [2.347577, 7.226367, 15.456789], [0.311953, 7.816219, 14.03591], [-0.199428, 2.227004, 16.87185], [1.328435, 3.698029, 15.455847], [-0.704754, 4.285585, 14.02931], [5.402564, 10.168783, 16.871811], [0.309646, 0.170287, 15.455135], [11.515366, 0.758477, 14.025512], [-1.726953, 8.404405, 16.871655], [-0.198759, 9.874015, 15.457628], [-2.239069, 10.461228, 14.033781], [-2.74531, 4.874662, 16.87198], [-1.218584, 6.344791, 15.457289], [-3.255112, 6.929797, 14.032844], [7.948834, 7.522963, 16.871786], [-3.765272, 8.992806, 15.456828], [7.438771, 9.577663, 14.028001]]}}, "notes_on_the_results": {"warnings": ["Whatever its alignment is said to be, the junction has next to no gap, by HSE06's or r²SCAN's edges or at the k-points of the strained stack. Electrons can then cross between the sheets, which the stack's coarse k-mesh counts badly, so the dipole, the barriers and the type of alignment are unreliable."]}, "run_times": ["r²SCAN+rVV10 relaxation of a free sheet in VASP, on 10×10 k-points (3 atoms): 247 s on 16 vCPUs (Intel Xeon).", "r²SCAN and HSE06 bands of a free sheet in VASP, on 18×18 k-points, 2 runs (3 atoms): 206 to 421 s each on 16 vCPUs (AMD EPYC, Intel Xeon).", "r²SCAN bands of a free sheet with spin–orbit coupling in VASP, on 36×36 k-points, 2 runs (3 atoms): 406 to 525 s each on 16 vCPUs (AMD EPYC, Intel Xeon).", "r²SCAN+rVV10 relaxation of a free sheet in VASP, on 9×9 k-points (3 atoms): 265 s on 16 vCPUs (Intel Xeon).", "r²SCAN+rVV10 search for the stack's spacing in VASP, on 2×2 k-points (87 atoms): 1,958 s on 60 vCPUs (AMD EPYC).", "r²SCAN+rVV10 relaxation of the stack in VASP, on 2×2 k-points (87 atoms): 2,293 s on 60 vCPUs (AMD EPYC).", "r²SCAN+rVV10 energy and dipole of the stack in VASP, on 2×2 k-points (87 atoms): 995 s on 60 vCPUs (AMD EPYC).", "r²SCAN+rVV10 energy and dipole of the stack's lower sheet in VASP, on 2×2 k-points (48 atoms): 613 s on 60 vCPUs (AMD EPYC).", "r²SCAN+rVV10 energy and dipole of the stack's upper sheet in VASP, on 2×2 k-points (39 atoms): 661 s on 60 vCPUs (Intel Xeon)."]}